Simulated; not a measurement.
{"formula": "K2SrSnCl6", "space_group": "R3", "property": "effective masses", "method": {"name": "r²SCAN+rVV10 without spin–orbit coupling or phonons, as the bare bands' conductivity masses, averaged over each edge's carriers at 300 K", "program": "The DFT code and BoltzTraP2 26.3.1", "known_error": "We have no test on bands as narrow as its holes', whose masses depend strongly on the functional, and whose real carriers often hop as small polarons, while in our tests the electrons' masses of 12 semiconductors were 8% off HSE06's."}, "notes": ["A carrier's mass is the harmonic mean over directions.", "The distance to the next band is the least at one k-point, among the states within 0.1 eV of the edge.", "Spin–orbit coupling on its heavy atoms can change the masses markedly.", "Coordinates of k are in the reciprocal axes of the conventional cell.", "The remaining notes are on the crystal's structure and ground state.", "The gap of a halide in r²SCAN+rVV10 is typically 25 to 35% too narrow, by our tests."], "structure": {"cell": {"a": 7.648, "c": 18.825}, "sites": [["K", "3a", 0, 0, 0], ["K", "3a", 0, 0, 0.5005], ["Sr", "3a", 0, 0, 0.2193], ["Sn", "3a", 0, 0, 0.7185], ["Cl", "9b", 0.0636, 0.3575, 0.7888], ["Cl", "9b", 0.0702, 0.7105, 0.2916]], "relaxed_in": "r²SCAN+rVV10", "starting_structure": "a calculated one from the Alexandria database"}, "values": {"electron_mass_mₑ": 2.3, "electron_masses_by_direction_mₑ": {"in the ab plane": 1.8, "along c": 4.3}, "electron_density_of_states_mass_mₑ": 2.3, "effective_density_of_conduction_states_at_300_K_per_cm3": 8.9e+19, "conduction_bottom_at": "zone-boundary point k = (0, 0, 1.5)", "distance_to_the_next_conduction_band_eV": 0.35, "hole_mass_mₑ": 3.0, "hole_masses_by_direction_mₑ": {"in the ab plane": 3.0, "along c": 2.9}, "hole_density_of_states_mass_mₑ": 3.0, "effective_density_of_valence_states_at_300_K_per_cm3": 1.3e+20, "valence_top_at": "zone-boundary point k = (0, 0, 1.5)", "distance_to_the_next_valence_band_eV": 1.52}, "ground_state": {"method": "r²SCAN+rVV10", "program": "dft", "energy_above_hull_meV_per_atom": 58, "magnetic_order": "none"}, "run_times": {"this_property": ["r²SCAN+rVV10 single point with band energies, 2 runs (10 atoms, 3×3×3 k-mesh): 16 s (bands at 8 k-points) and 37 s (bands at 40 k-points) on 4 vCPUs (Intel Xeon).", "r²SCAN+rVV10 single point with band energies, 3 runs (10 atoms, 3×3×3 k-mesh): from 9 s (bands at 275 k-points) to 51 s (bands at 320 k-points) on 16 vCPUs, summing to 81 s.", "BoltzTraP2, band interpolation and Boltzmann transport (10 atoms, 4 bands, 299 irreducible k-points): 5 s on 4 vCPUs (AMD EPYC).", "Together these used 25 vCPU-minutes."]}}